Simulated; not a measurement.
{"formula": "LuMn4Al8", "space_group": "I4/mmm", "property": "Bader charges", "method": {"name": "r²SCAN, with Bader's analysis of the density", "program": "our DFT code", "known_error": "In our tests on over 100 crystals, our DFT code's and VASP's mean charges of an element differed by 0.01 e in the median, and by about 0.3 e at most, in perchlorates, where our DFT code's match a calculation with all the electrons."}, "notes": ["Sites are numbered by element in the order of the structure's list, and are given only where an element's atoms differ by 0.05 e or more.", "A Bader charge is not an oxidation state: in a salt it's usually smaller, and in an alloy it also counts how the atoms share the space.", "Our own script averages the atoms' charges, and gives any maximum of the density on a bond between two like atoms of a non-metal or metalloid to those atoms.", "Electrons between the atoms, as in an electride, count as an atom's unless the density has a maximum there.", "The remaining notes are on the crystal's structure and ground state.", "A non-collinear magnetic order, of which none was calculated, may be lower.", "r²SCAN can give a metal moments that are too large, or that the real one lacks, and can choose the wrong order."], "caution": "The crystal's structure or ground state is in some doubt; see the notes after the results.", "structure": {"cell": {"a": 8.835, "c": 5.066}, "sites": [["Lu", "2a", 0, 0, 0], ["Mn", "8f", 0.25, 0.25, 0.25], ["Al", "8i", 0.3405, 0, 0], ["Al", "8j", 0.2804, 0.5, 0]], "relaxed_in": "r²SCAN", "starting_structure": "a calculated one from the Materials Project"}, "values": {"mean_charges_e": {"Lu": 1.52, "Mn": -1.32, "Al": 0.47}, "charges_of_unlike_sites_e": {"Al1": 0.38, "Al2": 0.56}, "mean_basin_volumes_Å3": {"Lu": 15.2, "Mn": 18.7, "Al": 13.4}}, "ground_state": {"method": "r²SCAN", "program": "our DFT code", "energy_above_hull_meV_per_atom": 0, "magnetic_order": "antiferromagnetic"}, "notes_on_the_results": {"notes": ["The remaining notes are on the crystal's structure and ground state.", "Against the structure on which the magnetic orders were first compared, the lowest one's relaxation strains the crystal by up to 2.5%."]}, "run_times": {"this_property": ["Our DFT code, r²SCAN single point with Bader charges (26 atoms, 250 k-points, spin-polarised): 53 s on 16 vCPUs (AMD EPYC)."]}}